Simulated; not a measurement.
{"step": "Al(Me-amd)(CH3)* → Al(Me-amd)* + CH3*", "covered_by": "N*, 12 in the cell, or 8.2 a nm²", "abbreviations": {"Me-amd": "N,N'-dimethylacetamidinate, C4H9N2"}, "face": "θ-CuAl₂(001)", "about": "Part of a network of reactions for the thermal atomic layer deposition of CuAl2 on itself. The slab was cut from the crystal at rev-vdW-DF2's lattice (a = 6.044, c = 4.870 Å), and is 7.1 Å thick, with its lowest 55% of atoms held and Al outermost. In rev-vdW-DF2 it had the lowest surface energy of 29 endings of 9 low-index faces that aren't polar, each in its smallest cell, at chemical potentials midway between those of the film's equilibria with its two neighbouring solids. In rev-vdW-DF2's tests of this slab with Cl, CO and an adatom, a finer k-mesh than the energies' moved an energy of adsorption by up to 0.07 eV (5.8%), a wider cell (where the site was the same) by 0.02 eV (1.8%), and more held layers by 0.10 eV (8.0%), where the percentages are of those energies' mean size. The film is taken to be this form of the crystal, though it may grow in another, or be amorphous.", "method": "Plane-wave PAW DFT in our DFT code. rev-vdW-DF2 made the structures and vibrations, from starts that learned potentials proposed, and r²SCAN+rVV10, optB88-vdW and RPBE are single points on those structures. optB88-vdW is close kin to rev-vdW-DF2, so their agreement shows little. RPBE has no dispersion, so it binds large fragments too weakly, to the slab and to each other. A star marks what is adsorbed. Energies are electronic, with no zero-point energy unless they say so. PET-MAD ran with D3 dispersion. The slab is Al64Cu24, with its lowest 48 atoms held, in a cell of 1.46 nm² by 25 Å, with a dipole correction. Its k-mesh is 3×3 for structures and 3×3 for energies, which are extrapolated from a Gaussian smearing of 0.2 eV. Each energy had a search for lower electronic states. rev-vdW-DF2's also tested for a magnet, and the other methods have spin only where it found one. In a bond or a structure the slab's atoms are marked (s) and the layer's (l), and z is from the slab's highest atom under the layer alone. Atoms count as bonded within 1.22 times the sum of their covalent radii plus 0.1 Å, and hollows of different stacking aren't told apart. Wavenumbers are with the slab held still, so by the reduced mass the stretch of a bond to one of its atoms is too low, by up to about half where that atom is much the lighter. The layer is held still too, so the stretch of a heavy atom's bond to one of its light atoms can be several times too low. The layer's copies are spectators, and whatever the equation names is added to them. Every structure has that same count, which stay whole on the slab but are arranged anew, and its energy is taken against the layer alone, as its own search arranged it, which needn't be the lowest way. What is added can squeeze the spectators into the rest of a small cell, which can cost more than on a wide face at this coverage. Only a metal atom that is added, bare or in a complex, may bond to spectators, and not if one of its ligands is their like. Any other bond to one counts as another species, and so as another step. Whether such a layer would form, or last at a process's temperature, isn't tested here. Each reactant and product is at its lowest found, in a cell of its own with the whole layer.", "the_layer_alone_in_rev-vdW-DF2": {"copies_by_their_bonds": {"N to 3 Al": 8, "N to 3 Al and 1 Cu": 4}, "it_rebuilds_the_face": "It moves atoms of the slab by up to about 1.5 Å."}, "search": "The learned potential PET-MAD began 18 scans and 40 guesses with the bonds half made, tried tops in 112 further arrangements of the spectators, and refined the lowest. DFT tried 1 of its lowest paths, and a lower one may exist. Moves between sites, of the spectators too, are taken to be faster than the step.", "known_errors": ["Against 15 barriers of small molecules on Ru, Rh, Ir and NiAl, derived from measurements (three are those of functionals that match molecular beams, one of them RPBE), the mean absolute error was 0.41 eV (46% of the mean size) in rev-vdW-DF2, 0.50 (55%) in r²SCAN+rVV10, 0.35 (39%) in optB88-vdW and 0.16 (18%) in RPBE. On average rev-vdW-DF2 put the 7 from the gas 0.56 eV (77%) too low, the 5 splittings on the surface 0.29 eV (31%) too low and the 3 recombinations 0.28 eV (22%) too high. In rev-vdW-DF2, 29 differences between them of over 0.2 eV (0.87 on average) were 58% off, and 86% had the right sign. So rev-vdW-DF2 missed our pass mark (0.2 eV and 25%, with differences under 50% off and 85% right in sign). RPBE met it. Trends between faces are barely tested. No measured case had a halogen, a precursor or a large ligand, or was on Mo or a silicide.", "In all 26 whole reactions that were checked against tabulated enthalpies (of metal halides, carbonyls and RuO₄), all four methods put the way from the gaseous precursor to the film too far uphill, by a mean 1.6 to 1.9 eV a molecule (47% to 57% of the mean size). Their spread doesn't show this error, and how it's shared among the steps is unknown.", "That check is of clean faces. Among spectators only two values were checked, water's binding among O on Ru and CO's barrier to burning among O on Rh (with 0.44 of a layer, against the measured 0.5), and the mean absolute error was 0.18 eV (20% of the mean size) in rev-vdW-DF2, 0.33 (37%) in r²SCAN+rVV10, 0.18 (21%) in optB88-vdW and 0.27 (30%) in RPBE. These are too few for a pass.", "A lower arrangement may exist. A fragment that is no step's reactant has seldom had such a start.", "Of 161 random states and tops on covered faces, a search twice as long from another seed found one lower by over 0.1 eV for 29 (18%), by 1.12 eV at most, and only a higher one for 25. It found one for 1 of the 2 that had none.", "In 14 random cases with no spin in the narrower cells, VASP's r²SCAN+rVV10 gave the saddles' heights over their two ends within 0.008 eV of this program's on average (1.0% of their mean size), and 0.04 eV at worst."], "outcome": "The top is a saddle that was converged on DFT's forces, with a negative curvature along its mode. DFT relaxations from its two sides gave the structures before and after it. Those could stop at 0.05 eV/Å, so either may be a shelf and no true minimum.", "top_above_the_reactants_eV": {"covered": {"rev-vdW-DF2": 1.43, "r²SCAN+rVV10": 1.48, "optB88-vdW": 1.39, "RPBE": 1.54, "range": "0.15 eV, 10% of their mean size (0.09 eV without RPBE)"}}, "top_above_the_products_eV": {"covered": {"rev-vdW-DF2": 0.45, "r²SCAN+rVV10": 0.29, "optB88-vdW": 0.29, "RPBE": 1.64, "range": "1.35 eV, 202% of their mean size (0.16 eV without RPBE)"}}, "reaction_energy_eV": {"covered": {"rev-vdW-DF2": 0.97, "r²SCAN+rVV10": 1.19, "optB88-vdW": 1.1, "RPBE": -0.1, "range": "1.29 eV, 154% of their mean size (0.22 eV without RPBE)", "signs": "differ, but only by RPBE's"}, "clean": {"rev-vdW-DF2": 0.4, "r²SCAN+rVV10": 0.47, "optB88-vdW": 0.41, "RPBE": 0.48}}, "rates": {"about": "By transition-state theory, at kT/h over the highest in free energy of the top and the two sides, with no tunnelling, diffusion or count of equivalent paths. Where two fragments meet, a constant is per site, and is to be multiplied by both coverages. The adsorbate's atoms vibrate harmonically on a rigid slab, with imaginary modes and those under 50 cm⁻¹ raised to that, which understates the entropy of what is loosely bound. They leave out the layer's own vibrations and the entropy of its arrangements.", "°C": [200, 300, 400], "forward": {"rev-vdW-DF2_zero_point_change_to_the_top_eV": -0.02, "rev-vdW-DF2_prefactor_over_the_top_at_300_°C_per_s": "1.5e+12", "log10_rate_constant_per_s": {"rev-vdW-DF2": [-2.8, -0.2, 1.7], "r²SCAN+rVV10": [-3.4, -0.6, 1.3], "optB88-vdW": [-2.5, 0.1, 1.9], "RPBE": [-4.1, -1.2, 0.8], "range": [1.6, 1.3, 1.1], "range_without_RPBE": [0.9, 0.7, 0.6]}}, "backward": {"rev-vdW-DF2_zero_point_change_to_the_top_eV": -0.01, "rev-vdW-DF2_prefactor_over_the_top_at_300_°C_per_s": "2.5e+09", "log10_rate_constant_per_s": {"rev-vdW-DF2": [4.8, 5.5, 6.0], "r²SCAN+rVV10": [6.5, 7.0, 7.3], "optB88-vdW": [6.5, 6.9, 7.2], "RPBE": [-7.8, -4.9, -2.8], "range": [14.3, 11.9, 10.1], "range_without_RPBE": [1.7, 1.5, 1.3]}}}, "in_rev-vdW-DF2": {"apart": {"Al(Me-amd)(CH3)*": "Al to 3 Al; N to 1 Al (×2); C to 1 Al; Al to a spectator's N", "Al(Me-amd)*": "Al to 3 Al; Al to a spectator's N (×2)", "CH3*": "C to 2 Al"}, "along_the_path": {"before": {"eV_against_the_top_on_the_structures_mesh": -1.42, "parting_Al1–C2_Å": 1.96, "bonded": "Al to 3 Al; N to 1 Al (×2); C to 1 Al; Al to a spectator's N"}, "top": {"eV_against_the_top_on_the_structures_mesh": 0.0, "parting_Al1–C2_Å": 3.19, "bonded": "Al to 3 Al and 1 Cu; C to 1 Al (×2); N to 1 Al (×2); Al to a spectator's N"}, "after": {"eV_against_the_top_on_the_structures_mesh": -0.14, "parting_Al1–C2_Å": 3.83, "bonded": "Al to 4 Al and 1 Cu; C to 1 Al (×2); N to 1 Al (×2); Al to a spectator's N"}}, "at_the_top": {"bonds_to_the_slab_Å": {"Al1–Al(s)": [2.75, 2.79, 2.81], "Al1–Cu(s)": [2.78], "C2–Al(s)": [2.01], "N10–Al(s)": [2.02], "C11–Al(s)": [2.1], "N16–Al(s)": [2.04]}, "own_bonds_Å": {"Al1–N10": 1.88, "C6–N10": 1.48, "Al1–C11": 2.46, "N10–C11": 1.54, "C11–C12": 1.53, "Al1–N16": 1.91, "C11–N16": 1.54, "N16–C17": 1.48}, "bader_charge_e": -0.94, "bader_charges_e": {"Al1": 2.27, "C2": -0.66, "C6": 0.3, "N10": -1.55, "C11": -0.08, "C12": -0.0, "N16": -1.51, "C17": 0.3}, "work_function_eV": {"the_layer_alone": 4.26, "with_it": 3.68}, "wavenumbers_cm-1": "97 117 128 141 153 166 173 208 232 237 262 281 323 332 364 369 386 454 460 469 567 580 611 619 663 728 776 1005 1010 1057 1073 1081 1095 1105 1131 1166 1181 1351 1390 1396 1399 1404 1415 1426 1435 1444 1461 1470 2885 2890 2921 2924 2943 2974 2986 2987 2994 3004 3007 3024", "to_the_nearest_spectators_Å": ["Al1–N(l) 1.76", "H9–N(l) 2.76", "H7–N(l) 2.88"], "structure_Å": "Al1 0.00 0.00 0.74; C2 2.08 -1.75 2.41; H3 2.83 -1.26 3.07; H4 2.18 -2.84 2.56; H5 1.10 -1.48 2.83; C6 -2.26 1.77 1.57; H7 -1.79 2.71 1.26; H8 -2.03 1.61 2.63; H9 -3.35 1.90 1.46; N10 -1.75 0.67 0.72; C11 -2.34 -0.73 0.95; C12 -2.89 -0.86 2.37; H13 -2.13 -0.65 3.15; H14 -3.73 -0.17 2.52; H15 -3.29 -1.87 2.54; N16 -1.06 -1.58 0.81; C17 -1.01 -2.80 1.65; H18 -1.86 -3.46 1.41; H19 -1.01 -2.58 2.72; H20 -0.08 -3.35 1.42; Cu(s) 0.63 0.17 -1.96; Al(s) 2.53 -1.16 0.54; Al(s) -1.59 1.00 -1.26; Al(s) -0.30 -2.20 -0.97; Al(s) -4.09 -1.00 -0.18; N(l) 1.63 0.50 0.29; N(l) -5.04 3.61 0.10; N(l) -2.03 5.25 -0.06"}}, "notes": ["Al(Me-amd)(CH3)* is bound differently on the clean face (Al to 3 Al; N to 1 Al (×2); C to 1 Al), so the two faces' values are of unlike states.", "Al(Me-amd)* is bound differently on the clean face (Al to 4 Al and 1 Cu; N to 1 Al; C to 1 Al; N to 2 Al), so the two faces' values are of unlike states."], "doubts": ["Some of these results are doubtful; see the notes after them."], "notes_on_the_results": {"doubts": ["Al(Me-amd)(CH3)*, with the layer, moves an atom of the slab by about 1.5 Å, so it doesn't simply lie on the face as that was cut.", "Al(Me-amd)*, with the layer, moves an atom of the slab by about 1.49 Å, so it doesn't simply lie on the face as that was cut.", "CH3*, with the layer, moves an atom of the slab by about 1.47 Å, so it doesn't simply lie on the face as that was cut.", "On a rigid slab the saddle has no imaginary mode, so its lowest one is left out of the rates.", "The top, with the layer, moves an atom of the slab by about 1.74 Å, so it doesn't simply lie on the face as that was cut."]}, "run_times": ["a search for a fragment's layers with the learned potential PET-MAD (112 atoms): 2,345 s on 16 vCPUs (AMD EPYC).", "anneals by molecular dynamics, and relaxations with a learned potential, and not DFT (100 atoms): 89 s on one shared H100.", "relaxations with a learned potential, and not DFT (100 atoms): 1 s on one shared H100.", "rev-vdW-DF2 relaxation of a slab in our DFT code, 5 runs (100 atoms): 64 to 199 s each on 16 vCPUs (AMD EPYC).", "rev-vdW-DF2 single point on a slab in our DFT code, with a search for lower electronic states, 4 runs (100 to 120 atoms): 45 to 1,477 s each on 16 vCPUs (AMD EPYC, Intel Xeon).", "a search for a fragment's poses with the learned potential PET-MAD (108 atoms): 1,035 s on 16 vCPUs (AMD EPYC).", "a search for a step's saddles with the learned potential PET-MAD, 2 runs (108 to 120 atoms): 2,067 to 2,152 s each on 16 vCPUs (AMD EPYC).", "a search for a fragment's poses among spectators with the learned potential PET-MAD (120 atoms): 675 s on 16 vCPUs (Intel Xeon).", "rev-vdW-DF2 search for a saddle and its ends in our DFT code, with the learned potential PET-MAD choosing the steps (120 atoms): 1,270 s on 16 vCPUs (Intel Xeon).", "r²SCAN+rVV10 single point on a slab in our DFT code, with a search for lower electronic states, 2 runs (100 to 120 atoms): 128 to 188 s each on 16 vCPUs (AMD EPYC).", "optB88-vdW single point on a slab in our DFT code, with a search for lower electronic states, 2 runs (100 to 120 atoms): 57 to 62 s each on 16 vCPUs (AMD EPYC).", "RPBE single point on a slab in our DFT code, with a search for lower electronic states, 2 runs (100 to 120 atoms): 43 to 45 s each on 16 vCPUs (AMD EPYC).", "rev-vdW-DF2 force constants of an adsorbate by finite differences in our DFT code, 4 runs (120 atoms): 686 to 2,458 s each on 16 vCPUs (AMD EPYC, Intel Xeon)."]}